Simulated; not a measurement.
{"kind": "a ferroelectric domain wall in a random alloy", "material": "Al₀.₆₆₇Y₀.₃₃₃N", "phase": "wurtzite (P6₃mc), whose non-polar parent has flat hexagonal layers. That phase is assumed, and needn't be the stable one, nor switch in practice", "condition": "on its own relaxed lattice", "wall": "180° wall on (10-10), the zigzag inversion boundary IDB*", "method": "Plane-wave PAW DFT at 0 K, with no applied field and no zero-point energy, in the DFT code, whose builds are named with the runs below. The main method is r²SCAN+rVV10, on whose forces the structures were relaxed. The periodic cell has 216 sites and two walls, and is 26 Å long. It holds one random arrangement (number 3), with the guests spread evenly over the planes, and its lattice is the single domain's, relaxed in the host's shape. The wall's energy is the mean of four walls, from two cells in which the domains have changed places, so that the alloy's local preference for either domain cancels. One wall was then put at four places, 2.9 Å apart, which climbing elastic bands join, with the wall held flat, so that all the rows of atoms in one plane reverse together. A wall that moves row by row meets lower barriers. The learned potential PET-MAD proposed starts and steps. It relaxed 6 shaken copies of each single domain, 11 of each place of the wall and several starting paths for each band, and DFT tried the lowest. A copy of a single domain in which a row had reversed wasn't counted, though in a rich alloy one can be lower. The values in r²SCAN, PBEsol, LDA and HSE06 are single points on the main method's structures, stretched as each one's lattice of the pure host is, which tend to agree better than separate relaxations would. In a rich alloy the pure host's stretch leaves the other methods under stress. The DFT code's energies are on a shifted 2×2×1 k-mesh, at a cutoff of 540 eV (510 in HSE06). Its search for lower electronic states was on for each of those points, which were closed shells, without spin.", "numerical_checks": "One arrangement in a small cell is only a sample. Along one series of AlScN the wall's energy strayed from a smooth trend by up to about 20%. Barriers hold only for the cell that is named, since in AlN eight lone defects' effects on one changed by 100% of their mean size, on average, in a cell of twice the area.", "series": ["The 180° wall on (10-10), the zigzag inversion boundary IDB*, in AlN alloyed with Y, in arrangement 3, changing the share of its Al that is replaced", "The 180° wall on (10-10), the zigzag inversion boundary IDB*, in AlN with about 33% of its Al replaced, in arrangement 3, changing the guests"], "lab_check": "No measured barrier or binding energy was found, nor any directly measured wall energy, so those are unchecked. The main method met five of six marks on walls' structure and gap, which were set beforehand. At GaN's (10-10) wall one domain's Ga layers lie 7.5 pm along c from the other's N layers, against a measured 8 ± 1 (7% less), and the wall expands by 4.7 pm, against 0 ± 4, which is the miss (1.7% of the planes' spacing; Labat et al., doi:10.1021/acsnano.5b03857). That plane is lower than (11-20), as is seen. The gap there is unchanged within 0.4%, where luminescence suggests a fall of 0.55% (arXiv:1607.04036). That met its mark only barely, so small changes of a gap shouldn't be trusted. In GaN with 31% Sc, the steps between facing columns are 2% larger for the metals, and 15% smaller for N, than those imaged in a film that its authors modelled at that share (arXiv:2312.08645).", "wall_energy_mJ_per_m2": {"r²SCAN+rVV10": 201, "r²SCAN": 192, "PBEsol": 183, "LDA": 196, "HSE06": 187}, "mean_barrier_of_the_three_steps_in_both_directions_mJ_per_m2": {"r²SCAN+rVV10": 293, "r²SCAN": 292, "PBEsol": 264, "LDA": 278, "HSE06": 287}, "agreement": "The methods agree on the sign of the wall's energy, and span 9% of the largest value. The methods agree on the sign of the mean barrier to one step of the wall, and span 10% of the largest value.", "frame": "The wall lies in the xy plane, with the domain A above it and B below, and a step moves it upwards, so that B grows. From the non-polar parent, A's cations are shifted against its anions towards +x, and B's towards −x, and at a 90° wall both towards +z as well. A row is a line of atoms along x.", "steps": [{"band": 1, "cations_in_the_rows_that_reverse": {"Al": 8, "Y": 4}, "barrier_upwards_and_downwards_eV": {"r²SCAN+rVV10": [1.415, 1.665], "r²SCAN": [1.4, 1.649], "PBEsol": [1.271, 1.492], "LDA": [1.348, 1.564], "HSE06": [1.355, 1.618]}}, {"band": 2, "cations_in_the_rows_that_reverse": {"Y": 4, "Al": 8}, "barrier_upwards_and_downwards_eV": {"r²SCAN+rVV10": [2.427, 3.001], "r²SCAN": [2.424, 3.017], "PBEsol": [2.121, 2.696], "LDA": [2.192, 2.769], "HSE06": [2.353, 2.973]}}, {"band": 3, "cations_in_the_rows_that_reverse": {"Al": 8, "Y": 4}, "barrier_upwards_and_downwards_eV": {"r²SCAN+rVV10": [1.327, 1.584], "r²SCAN": [1.338, 1.565], "PBEsol": [1.26, 1.479], "LDA": [1.299, 1.546], "HSE06": [1.324, 1.547]}}], "in_r²SCAN+rVV10": {"lattice_Å": {"a": 3.346, "c": 5.177}, "shift_between_the_domains_as_a_share_of_the_pure_host's": 0.951, "wall's_area_in_the_cell_Å2": 103.9, "pure_host's_wall_energy_mJ_per_m2": 257, "bonds_and_charges": {"about": "An ion's neighbours are the counter-ions within 1.27 times the mean of its three shortest bonds.", "in_a_single_domain": {"Y": {"ions_by_number_of_neighbours": {"4": 28, "5": 8}, "shortest_mean_longest_bond_Å": [2.124, 2.251, 2.79], "least_and_most_Bader_charge": [1.91, 2.01]}, "N": {"least_and_most_Bader_charge": [-2.5, -1.85]}, "Al": {"ions_by_number_of_neighbours": {"4": 71, "5": 1}, "shortest_mean_longest_bond_Å": [1.82, 1.933, 2.483], "least_and_most_Bader_charge": [2.46, 2.5]}}, "within_2.9_Å_of_the_walls": {"Y": {"ions_by_number_of_neighbours": {"4": 9, "5": 7}, "shortest_mean_longest_bond_Å": [2.118, 2.276, 2.8], "least_and_most_Bader_charge": [1.92, 2.01]}, "N": {"least_and_most_Bader_charge": [-2.51, -2.04]}, "Al": {"ions_by_number_of_neighbours": {"4": 31, "5": 1}, "shortest_mean_longest_bond_Å": [1.805, 1.927, 2.361], "least_and_most_Bader_charge": [2.46, 2.5]}}}}, "gap_on_the_k-mesh,_which_misses_Γ,_in_a_single_domain_and_with_the_walls_eV": {"r²SCAN+rVV10": [3.34, 3.03], "HSE06": [4.12, 3.81]}, "structure_in_r²SCAN+rVV10": {"about": "The atoms within 2.9 Å of the plane where the domains were joined, in Å.", "cell": [[10.354, 0.0, 0.0], [0.0, 10.037, 0.0], [-0.248, 1.507, 26.027]], "atoms": ["Al -0.269 6.459 -1.977", "N 2.888 6.683 -1.790", "Y -0.048 0.164 -2.151", "N 2.800 -0.265 -2.155", "Al -0.453 3.462 -1.863", "N 2.991 3.595 -1.826", "Al 4.818 6.769 -1.856", "N 8.176 6.324 -2.146", "Al 4.774 -0.181 -1.982", "N 8.075 0.318 -1.925", "Y 5.121 3.457 -1.999", "N 7.899 3.320 -1.686", "Al 2.189 8.322 -1.110", "N 0.188 8.145 -1.252", "Y 2.721 1.632 -0.882", "N 0.508 2.017 -1.246", "Al 2.246 5.009 -0.956", "N 0.287 4.996 -0.969", "Y 7.655 8.324 -1.150", "N 5.372 8.377 -0.971", "Al 7.345 1.670 -0.909", "N 5.306 1.428 -0.901", "Al 7.435 5.022 -1.001", "N 5.528 5.335 -0.925", "Y 0.062 8.509 0.998", "N 2.300 8.760 0.761", "Y 0.118 1.795 0.893", "N 2.355 1.691 1.277", "Al 0.380 5.010 0.948", "N 2.308 4.797 0.975", "Al 5.626 8.486 0.988", "N 7.618 8.587 1.071", "Al 5.495 1.617 1.040", "N 7.462 1.709 0.998", "Al 5.555 5.064 0.949", "N 7.410 4.872 0.852", "Al 2.926 10.119 1.980", "N -0.497 10.265 2.311", "Al 2.993 3.281 1.949", "N -0.529 3.625 1.739", "Y 2.918 6.830 1.744", "N -0.005 6.567 1.937", "Al 7.990 10.206 2.019", "N 4.863 10.045 1.933", "Al 7.973 3.399 1.789", "N 4.935 3.339 1.816", "Y 8.004 6.551 2.066", "N 5.258 6.784 1.904"]}, "run_times": ["r²SCAN+rVV10 relaxation of the unit cell, with starts or steps proposed by the learned potential PET-MAD, and its Berry phases (4 atoms): 26 s on 8 vCPUs (AMD EPYC).", "r²SCAN+rVV10 relaxations and elastic bands of a clean wall in the DFT code, with starts or steps proposed by the learned potential PET-MAD (36 atoms): 259 s on 8 vCPUs (AMD EPYC).", "r²SCAN+rVV10 single points, with a search for lower electronic states (36 atoms): 39 s on 8 vCPUs (AMD EPYC).", "r²SCAN+rVV10 relaxations of the alloy's two single domains, in the DFT code, with starts or steps proposed by the learned potential PET-MAD (216 atoms): 740 s on 16 vCPUs (AMD EPYC).", "r²SCAN+rVV10 relaxations of the alloy with the wall at one place, in the DFT code, with starts or steps proposed by the learned potential PET-MAD, 5 runs (216 atoms): 253 to 509 s each on 16 vCPUs (AMD EPYC, Intel Xeon).", "r²SCAN+rVV10 elastic bands of one step of the wall, in the DFT code, with starts or steps proposed by the learned potential PET-MAD, 3 runs (216 atoms): 1,354 to 4,100 s each on 16 vCPUs (AMD EPYC).", "r²SCAN+rVV10 elastic band in the DFT code, repeated with more images, with starts or steps proposed by the learned potential PET-MAD (216 atoms): 1,377 s on 16 vCPUs (AMD EPYC).", "r²SCAN+rVV10 single points, with a search for lower electronic states (216 atoms): 1,268 s on 16 vCPUs (AMD EPYC).", "r²SCAN relaxation of the unit cell, with starts or steps proposed by the learned potential PET-MAD, and its Berry phases (4 atoms): 22 s on 8 vCPUs (AMD EPYC).", "r²SCAN single points, with a search for lower electronic states (216 atoms): 1,640 s on 16 vCPUs (AMD EPYC).", "PBEsol relaxation of the unit cell, with starts or steps proposed by the learned potential PET-MAD, and its Berry phases (4 atoms): 20 s on 8 vCPUs (AMD EPYC).", "PBEsol single points, with a search for lower electronic states (216 atoms): 273 s on 16 vCPUs (AMD EPYC).", "LDA relaxation of the unit cell, with starts or steps proposed by the learned potential PET-MAD, and its Berry phases (4 atoms): 17 s on 8 vCPUs (AMD EPYC).", "LDA single points, with a search for lower electronic states (216 atoms): 366 s on 16 vCPUs (AMD EPYC).", "HSE06 relaxation of the unit cell, with starts or steps proposed by the learned potential PET-MAD (4 atoms): 19 s on 8 vCPUs (AMD EPYC).", "HSE06 single points, with a search for lower electronic states (216 atoms): 149 s on one H200."]}